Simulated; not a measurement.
{"formula": "Cu2Sb", "space_group": "P4/nmm", "property": "relaxed structure and ground state", "method": {"name": "r²SCAN", "program": "VASP 6.6.1", "in_general": "The crystal is relaxed with density functional theory in VASP, a plane-wave PAW code, using r²SCAN, a meta-GGA functional, with spin. DFT starts from a learned potential's guess (PET-MAD or PET-OMat) where that lies near the starting structure, and from the starting structure too where the guess goes far. A few collinear magnetic orders are tried wherever a moment survives, and the relaxation keeps the starting symmetry unless such an order lowers it. All this is at 0 K, for perfectly ordered crystals, without zero-point energy, spin–orbit coupling, a Hubbard U or long-range dispersion forces. VASP gives the energies, forces and stresses, and our own optimiser moves the atoms and the cell, with the stress corrected for the finite cutoff."}, "values": {"volume_Å3_per_atom": 16.14, "density_g_per_cm3": 8.53, "formation_energy_eV_per_atom": 0.03, "cohesive_energy_eV_per_atom": 3.41, "band_gap_eV": 0.0, "magnetic_order": "none"}, "structure": {"origin_choice": 2, "cell": {"a": 3.998, "c": 6.06}, "sites": [["Cu", "2a", 0.75, 0.25, 0], ["Cu", "2c", 0.25, 0.25, 0.2659], ["Sb", "2c", 0.25, 0.25, 0.7022]], "relaxed_in": "r²SCAN", "starting_structure": "a measured one from the Crystallography Open Database", "before_relaxation": {"space_group": "P4/nmm", "origin_choice": 2, "cell": {"a": 4.001, "c": 6.104}, "sites": [["Cu", "2a", 0.75, 0.25, 0], ["Cu", "2c", 0.25, 0.25, 0.27], ["Sb", "2c", 0.25, 0.25, 0.7]]}}, "measured": ["Measured at an unlisted temperature: a = 4.001 Å and c = 6.104 Å (Zeitschrift für Kristallographie 171, 23, 1985; COD 9008317). The relaxed volume is 0.9% smaller. In the measured cell, the relaxed fractional coordinates put every atom within 0.03 Å of its measured place."], "notes_on_the_results": {"notes": ["Relaxed Cu₂Sb: space group P4/nmm, 6 atoms in the primitive cell, 16.14 Å³ per atom, 8.53 g/cm³", "Neighbours: Cu1 has 8 Cu (4 at 2.57 and 4 at 2.83 Å) and 4 Sb at 2.69 Å [cuboctahedron]. Cu2 has 4 Cu at 2.57 Å and 5 Sb (1 at 2.64 and 4 at 2.83 Å). Sb has 9 Cu (1 at 2.64, 4 at 2.69 and 4 at 2.83 Å). The shortest Sb–Sb distance is 3.74 Å.", "Formation energy: 0.030 eV per atom, from fcc Cu (space group Fm-3m) and rhombohedral Sb (space group R-3m).", "Cohesive energy: 3.41 eV per atom, from free atoms. The elements' own are Cu 3.89, Sb 2.53.", "Magnetism: no moments. No lower state came from starting with parallel spins.", "Band gap (r²SCAN): none, so it is a metal. The density of states at the Fermi level, averaged over about 0.1 eV, is 0.27 per eV per atom."]}, "run_times": {"this_calculation": ["VASP, r²SCAN single point, 4 runs (6 atoms): from 39 s (75 k-points, spin-polarised, light settings) to 1.9 min (490 k-points) on 4 vCPUs (AMD EPYC), summing to 5.1 min.", "The learned potential PET-OMat, finite-difference Hessian to precondition DFT's relaxation, 2 runs (6 atoms): 9 to 12 s each on 4 vCPUs (AMD EPYC).", "VASP, r²SCAN relaxation (6 atoms, 192 k-points, 2 steps): 1.9 min on 4 vCPUs (AMD EPYC).", "VASP, r²SCAN relaxation (6 atoms, 490 k-points, 2 steps): 1.9 min on 16 vCPUs (AMD EPYC).", "VASP, r²SCAN single point with band energies (6 atoms, 490 k-points, bands at 144 k-points): 1.9 min on 16 vCPUs (AMD EPYC).", "Together these used 90 vCPU-minutes."]}}